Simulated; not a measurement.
{"formula": "PbAc2I2", "space_group": "R-3m", "property": "electric field gradients and quadrupole couplings", "method": {"name": "r²SCAN+rVV10", "program": "dft", "known_error": "In our tests on 74 crystals, 83 quadrupole couplings of various elements lay typically 10% from the measured ones, and within 25% four times in five, though small ones can be far off."}, "notes": ["The gradients are for atoms at rest. Vzz is the tensor's principal value of largest size. A coupling is the size of eQVzz/h, for the isotope's tabulated quadrupole moment Q (Stone, IAEA, INDC(NDS)-0833, 2021).", "Spin–orbit coupling is left out, which can move the gradients at and beside Pb and I. In our tests it moved some heavy elements' by next to nothing, and Bi's in Bi₂Se₃ by over half.", "We haven't compared a gradient at Pb and Ac with measurement, so the known error doesn't cover it.", "The remaining notes are on the crystal's structure and ground state.", "The ground state's two gaps alone don't show whether spin–orbit coupling has inverted the bands.", "Without spin–orbit coupling, the gap in r²SCAN+rVV10 of a compound of Pb, Bi or Po can be far wider than the real one, as it is in PbTe and Bi₂Te₃.", "With spin–orbit coupling a gap in r²SCAN+rVV10 is usually too narrow, unless the bands are inverted, so it needn't be nearer the real one than the gap without."], "values": {"sites": {"Pb": {"Vzz_1e21_V_per_m2": 1.52, "asymmetry": 0.0}, "Ac": {"Vzz_1e21_V_per_m2": 4.25, "asymmetry": 0.0}, "I": {"Vzz_1e21_V_per_m2": -3.71, "asymmetry": 0.0, "Vzz_axis": "along c", "isotope": "127I", "quadrupole_coupling_size_MHz": 61.7, "highest_NQR_line_MHz": 18.5}}}, "structure": {"cell": {"a": 4.834, "c": 32.861}, "sites": [["Pb", "3a", 0, 0, 0], ["Ac", "6c", 0, 0, 0.3895], ["I", "6c", 0, 0, 0.2161]], "relaxed_in": "r²SCAN+rVV10", "starting_structure": "a calculated one from the Open Quantum Materials Database"}, "ground_state": {"method": "r²SCAN+rVV10", "program": "dft", "energy_above_hull_meV_per_atom": 0, "magnetic_order": "none"}, "notes_on_the_results": {"notes": ["By Löwdin's projections, I's p orbital along the axis of Vzz holds 1.76 electrons, and the two across it 1.74 each on average. These counts move charge from anions to cations, so they compare only between sites with like neighbours, and to about 0.03 electron. In our tests an imbalance of under 0.2 electron followed the gradient poorly."]}, "run_times": {"this_property": ["r²SCAN+rVV10 single point with electric field gradients (5 atoms, 242 k-points): 46 s on 4 vCPUs (Intel Xeon).", "r²SCAN+rVV10 single point (5 atoms, 242 k-points): 56 s on 4 vCPUs (Intel Xeon).", "Together these used 6.8 vCPU-minutes."]}}